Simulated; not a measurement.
{"formula": "Ba5Nb4O15", "space_group": "P-3m1", "property": "the electronic and static permittivities, Born charges and optical vibrations at Γ", "method": {"name": "the dielectric response, starting from the crystal as relaxed in LDA", "program": "our DFT code", "run_in": "LDA", "as_run": ["Our DFT code calculated the response to a field and the vibrations at Γ by perturbation theory in LDA, for the relaxed crystal."], "by_quantity": ["birefringence: LDA, of the electrons alone, at long wavelengths; in size", "refractive index: LDA, of the electrons alone, at long wavelengths"], "in_general": "Perturbation theory gives the electronic permittivity and, except in most magnets, the Born charges. Where it can't take the ground state's functional, another stands in. Harmonic vibrations give the ions' part. Against measurements, r²SCAN's electronic permittivity was typically 5% off (HSE06's 2%), at worst 31% high or 66% low, and the top frequency 3%. Across 120 crystals, r²SCAN's static permittivity was typically 4% off below 20, and 21% above. Our DFT code gives the electrons' response and force constants. A repeat uses VASP. Our own scripts take slopes where runs give only forces or Berry phases, impose symmetry and sum rules, find the modes, and apply Gonze and Lee's formulas."}, "notes": ["Our DFT code calculated the response to a field and the vibrations at Γ by perturbation theory in LDA, for the relaxed crystal."], "values": {"electronic_permittivity": 5.18, "static_permittivity": 47.9, "refractive_index": 2.276, "birefringence": 0.132, "lowest_optical_vibration_at_Γ_in_cm⁻¹": 72, "highest_vibration_at_Γ_without_the_longitudinal_shift_in_cm⁻¹": 851, "highest_vibration_at_Γ_with_the_longitudinal_shift_in_cm⁻¹": 856}, "structure": {"cell": {"a": 5.716, "c": 11.593}, "sites": [["Ba", "1a", 0, 0, 0], ["Ba", "2d", "1/3", "2/3", 0.2108], ["Ba", "2d", "1/3", "2/3", 0.5702], ["Nb", "2c", 0, 0, 0.3177], ["Nb", "2d", "1/3", "2/3", 0.8947], ["O", "3e", 0.5, 0, 0], ["O", "6i", 0.1658, 0.8342, 0.3889], ["O", "6i", 0.1678, 0.8322, 0.807]], "relaxed_in": "LDA", "starting_structure": "a measured one from the Crystallography Open Database"}, "notes_on_the_results": {"notes": ["Electronic permittivity ε∞, with the ions held: 5.38 in the plane of a and b and 4.78 along c, with a mean of 5.18. Well below the gap and above the vibrations, the mean gives a refractive index of 2.276, and the birefringence is 0.132, with the lower index for a field along c.", "Born charges in e, as means over directions, with their range over an element's sites: Ba +2.66 to +3.19, Nb +5.86 to +7.34, O −3.06 to −2.46.", "Static permittivity, with the ions free and the cell held: 61.6 in the plane of a and b and 20.6 along c, with a mean of 47.9. Of the 42.8 that the ions add to the mean, 9.95 comes from the vibration at 126 cm⁻¹ (kinetic energy 83% O and 16% Ba), 9.54 from that at 132 cm⁻¹ (63% O and 34% Ba) and 7.92 from that at 72 cm⁻¹ (79% Ba and 12% O). The polar vibrations' mean frequency, weighted by what each adds and taken over inverse squares, is 116 cm⁻¹.", "Optical vibrations at Γ, without the longitudinal shift, run from 72 to 851 cm⁻¹, and number 69. The lowest one's kinetic energy is 79% Ba and 12% O, and the highest one's 96% O. With the field that a long polar wave brings, the highest frequency in any direction is 856 cm⁻¹."]}, "run_times": {"this_calculation": ["Our DFT code, LDA DFPT Γ-point phonons, permittivity and Born charges with their ground state (24 atoms, 75 k-points, 144-point k-mesh for the field's response in a reduced basis): 7.2 min on 16 vCPUs (Intel Xeon)."]}}